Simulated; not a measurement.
{"formula": "Bi2SeS2", "space_group": "Immm", "property": "Bader charges", "method": {"name": "r²SCAN+rVV10, with Bader's analysis of the density", "program": "our DFT code", "known_error": "In our tests on over 100 crystals, our DFT code's and VASP's mean charges of an element differed by 0.01 e in the median, and by about 0.3 e at most, in perchlorates, where our DFT code's match a calculation with all the electrons."}, "notes": ["A Bader charge is not an oxidation state: in a salt it's usually smaller, and in an alloy it also counts how the atoms share the space.", "Our own script averages the atoms' charges, and gives any maximum of the density on a bond between two like atoms of a non-metal or metalloid to those atoms.", "The values leave out spin–orbit coupling.", "The remaining notes are on the crystal's structure and ground state.", "The ground state's two gaps alone don't show whether spin–orbit coupling has inverted the bands.", "Without spin–orbit coupling, the gap in r²SCAN+rVV10 of a compound of Pb, Bi or Po can be far wider than the real one, as it is in PbTe and Bi₂Te₃.", "With spin–orbit coupling a gap in r²SCAN+rVV10 is usually too narrow, unless the bands are inverted, so it needn't be nearer the real one than the gap without."], "values": {"mean_charges_e": {"Bi": 1.34, "Se": -0.85, "S": -0.91}, "mean_basin_volumes_Å3": {"Bi": 22.6, "Se": 38.1, "S": 30.9}}, "structure": {"cell": {"a": 4.083, "b": 5.559, "c": 12.976}, "sites": [["Bi", "4i", 0, 0, 0.1607], ["Se", "2b", 0, 0.5, 0.5], ["S", "4j", 0.5, 0, 0.3082]], "relaxed_in": "r²SCAN+rVV10", "starting_structure": "a calculated one from the Alexandria database"}, "ground_state": {"method": "r²SCAN+rVV10", "program": "our DFT code", "energy_above_hull_meV_per_atom": 81, "magnetic_order": "none"}, "notes_on_the_results": {"notes": ["The remaining notes are on the crystal's structure and ground state.", "Another structure of this formula, one built by analogy with a form of Bi₂Te₂Se, in space group R-3m, lies 39 meV per atom below the crystal."]}, "run_times": {"this_property": ["Our DFT code, r²SCAN+rVV10 single point with Bader charges (5 atoms, 243 k-points): 12 s on 4 vCPUs (AMD EPYC)."]}}